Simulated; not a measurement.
{"formula": "BaLa2CrO5", "space_group": "Immm", "property": "band gap", "method": {"name": "HSE06, without phonons or spin–orbit coupling", "program": "dft", "known_error": "In our tests on 44 magnetic insulators of 3d metals, HSE06 missed the measured gap, mostly an edge of absorption, by 0.7 eV on average, and was usually too wide."}, "notes": ["Whether the gap is direct is judged in the zone of the magnetic cell, which is twice as large as the crystal's primitive cell and folds its bands.", "HSE06 can hold up moments and open a false gap in a compound that is really a metal, as many with one d electron or a mixed valence are.", "The remaining notes are on the crystal's structure and ground state.", "r²SCAN+U can choose the wrong magnetic order, or give one to a crystal that really has none."], "caution": "The crystal's structure or ground state is in some doubt; see the notes after the results.", "structure": {"cell": {"a": 3.87, "b": 6.067, "c": 12.182}, "sites": [["Ba", "2a", 0, 0, 0], ["La", "4j", 0.5, 0, 0.2956], ["Cr", "2c", 0.5, 0.5, 0], ["O", "2d", 0.5, 0, 0.5], ["O", "8l", 0, 0.2446, 0.3545]], "relaxed_in": "r²SCAN+U (U = 1 eV on Cr)", "starting_structure": "a guess, made by putting other elements into a structure that a learned potential had relaxed, and scaling its cell"}, "values": {"band_gap_eV": 1.27, "gap_type": "indirect, but nearly direct", "least_direct_gap_eV": 1.28, "sizes_of_the_largest_moments_within_atomic_spheres_μB": {"Cr": 2.95}}, "ground_state": {"method": "r²SCAN+U", "program": "dft", "energy_above_hull_meV_per_atom": 112, "band_gap_eV": 0.21, "magnetic_order": "antiferromagnetic"}, "notes_on_the_results": {"notes": ["The remaining notes are on the crystal's structure and ground state.", "The lowest calculated mixture of competing phases rests on the fitted energy of Cr, with which that metal's compounds are usually off by 0.1 eV for each of its atoms, and seldom by over 0.3. Alloys and other metal-rich compounds of Cr are left out in r²SCAN+U, and one of them might lower the mixture."]}, "run_times": {"this_property": ["HSE06 single point with band energies, 2 runs (18 atoms, 3×3×3 k-mesh, bands at 5 k-points, spin-polarised): 41 to 67 s each on 16 vCPUs."]}}